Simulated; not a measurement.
{"formula": "Ba4Co3NbO12", "space_group": "P1", "property": "orbital make-up of the electronic states", "method": {"name": "r²SCAN+U (U = 2.3 eV on Co), with Löwdin's projections of the states", "program": "our DFT code", "known_error": "In our tests on eleven compounds of Cr to Ni, VASP's U, which acts on other orbitals than our DFT code's, gave the d states 1 to 9 points more of the valence edge, in one made the lowest empty state another band's, and moved the d states' centre up by up to 0.4 eV and the anion's p down by up to 0.6 in the five where those were compared, while another choice of orbitals often changes a share by 10 to 60% of itself."}, "notes": ["Our DFT code projects the states on free atoms' orbitals, made orthogonal by Löwdin's method, and our own script averages over energy, so counts and shares are approximate.", "A shell's centre is the mean energy of the middle 80% of its filled states, over all its element's atoms, and its marks are the means around their 10% and 90% points. Its count includes its share of the bonds, so a formally empty shell has one too.", "What a shell has below the lowest energy that is counted, as in the 2s bands of N, O and F, is left out, so its count can be short.", "Energies are from the valence-band top, and states are counted down to −12 eV, or −17 for Ba 5p. A shell may have gaps between its marks, so its centre is a mean and needn't be a level. Weight in a distant band can pull a mark far out, and the centre too.", "The U lowers the filled states of the shell that it acts on and raises the empty ones, so these figures depend on its size.", "The shares of the highest filled and the lowest empty state are means over any states that are degenerate with them. Those within 0.3 eV can differ, since a flatter band nearby can outweigh that state.", "The rest of the states lies in shells that aren't named, such as most elements' outer s, or in no orbital, as between the atoms. Most metals' empty p shells aren't projected on, so their neighbours' counts and shares take in part of that weight.", "The empty d shell of Ba is projected on for the shares, and not for the counts.", "The d shell of Ba is wide enough to take in part of the neighbours' states, so its weight in the filled states can be too high.", "These states are calculated without spin–orbit coupling, which would split Ba 5p.", "The remaining notes are on the crystal's structure and ground state.", "In our tests on oxides, the gap in r²SCAN with a U missed measured ones by 0.5 eV on average, and was about as often too wide as too narrow.", "r²SCAN+U can choose the wrong magnetic order, or give one to a crystal that really has none.", "With a U, an order of the d orbitals can distort a crystal far more than it really does."], "caution": "The crystal's structure or ground state is in some doubt; see the notes after the results.", "structure": {"cell": {"a": 5.66, "b": 5.664, "c": 9.822, "alpha": 73.47, "beta": 89.92, "gamma": 60.08}, "sites": [["Ba", "1a", 0, 0, 0], ["Ba", "1a", 0.1548, 0.6912, 0.4669], ["Ba", "1a", 0.5828, 0.8343, 0.7511], ["Ba", "1a", 0.7429, 0.517, 0.2251], ["Co", "1a", 0.2805, 0.4366, 0.847], ["Co", "1a", 0.3731, 0.2558, 0.1128], ["Co", "1a", 0.461, 0.0816, 0.377], ["Nb", "1a", 0.8696, 0.261, 0.6086], ["O", "1a", 0.0349, 0.4954, 0.9772], ["O", "1a", 0.0762, 0.8477, 0.734], ["O", "1a", 0.0808, 0.3484, 0.7368], ["O", "1a", 0.1596, 0.1786, 0.4912], ["O", "1a", 0.2703, 0.0256, 0.2412], ["O", "1a", 0.2714, 0.4618, 0.2393], ["O", "1a", 0.4698, 0.4933, 0.9791], ["O", "1a", 0.472, 0.0557, 0.9826], ["O", "1a", 0.5708, 0.3488, 0.7377], ["O", "1a", 0.6618, 0.1775, 0.4924], ["O", "1a", 0.6634, 0.673, 0.4939], ["O", "1a", 0.7105, 0.0233, 0.2427]], "relaxed_in": "r²SCAN+U (U = 2.3 eV on Co)", "starting_structure": "a guess, made by putting other elements into another crystal's structure, and relaxing or resizing it with learned potentials"}, "values": {"filled_shells": {"Ba 5p": {"electrons_per_atom": 5.9, "centre_eV": -10.6, "lower_mark_eV": -11.0, "upper_mark_eV": -9.1}, "Co 3d": {"electrons_per_atom": 7.0, "centre_eV": -3.08, "lower_mark_eV": -5.5, "upper_mark_eV": -0.5}, "Nb 4d": {"electrons_per_atom": 2.7, "centre_eV": -3.81, "lower_mark_eV": -5.8, "upper_mark_eV": -2.0}, "O 2p": {"electrons_per_atom": 5.1, "centre_eV": -2.43, "lower_mark_eV": -5.0, "upper_mark_eV": -0.6}}, "shares_within_0.3_eV_of_the_valence_band_top_percent": {"O 2p": 59, "Co 3d": 37, "Ba 5d": 2, "the rest": 2}, "shares_within_0.3_eV_of_the_conduction_band_bottom_percent": {"Co 3d": 69, "O 2p": 25, "Ba 5d": 2, "Nb 4d": 1, "the rest": 2}, "shares_of_the_highest_filled_state_percent": {"O 2p": 65, "Co 3d": 30, "Ba 5d": 1, "the rest": 3}, "shares_of_the_lowest_empty_state_percent": {"Co 3d": 77, "O 2p": 18, "Ba 5d": 2, "Nb 4d": 2, "the rest": 1}}, "ground_state": {"method": "r²SCAN+U", "program": "our DFT code", "energy_above_hull_meV_per_atom": 0, "magnetic_order": "antiferromagnetic"}, "notes_on_the_results": {"notes": ["The highest energy at which Ba 5p holds most of the states is −10.17 eV, and the next band begins 4.10 eV above that.", "The remaining notes are on the crystal's structure and ground state.", "The crystal's structure is within 0.1 Å of space group R3m.", "The crystal's relaxation began in space group R-3m with 20 atoms in the primitive cell, and didn't keep that symmetry.", "The electrons with a U may settle in several states, and this is the lowest that a search found in this cell."]}, "run_times": {"this_property": ["Our DFT code, r²SCAN+U single point with density of states, 2 runs (40 atoms, 45 k-points, 360-point k-mesh for the density of states, spin-polarised): 17 to 18 min each on 16 vCPUs (AMD EPYC).", "Of these, the runs added for the analysis of the shells (methods run: r²SCAN+U) used 4.6 vCPU-hours.", "Of these, the runs added for the analysis of the band edges (methods run: r²SCAN+U) used 4.9 vCPU-hours.", "A calculation may also rest on runs that weren't added for it."]}}